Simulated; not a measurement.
{"formula": "BaCuSn2", "space_group": "Cmcm", "property": "electric field gradients and quadrupole couplings", "method": {"name": "r²SCAN", "program": "dft", "known_error": "In our tests on 74 crystals, 83 quadrupole couplings of various elements lay typically 10% from the measured ones, and within 25% four times in five, though small ones can be far off."}, "notes": ["The gradients are for atoms at rest. Vzz is the tensor's principal value of largest size. A coupling is the size of eQVzz/h, for the isotope's tabulated quadrupole moment Q (Stone, IAEA, INDC(NDS)-0833, 2021).", "Spin–orbit coupling is left out, which can move the gradients at and beside Sn. In our tests it moved some heavy elements' by next to nothing, and Bi's in Bi₂Se₃ by over half.", "The remaining notes are on the crystal's structure and ground state.", "A crystal with this formula and space group has been made, but this one began from another, predicted structure, and needn't have the same arrangement of atoms."], "caution": "Some of these results are doubtful; see the notes after them.", "values": {"sites": {"Ba": {"Vzz_1e21_V_per_m2": 5.47, "asymmetry": 0.52, "isotope": "137Ba", "quadrupole_coupling_size_MHz": 31.2, "highest_NQR_line_MHz": 16.3}, "Cu": {"Vzz_1e21_V_per_m2": 1.15, "asymmetry": 0.01, "Vzz_axis": "along c", "isotope": "63Cu", "quadrupole_coupling_size_MHz": 6.12, "highest_NQR_line_MHz": 3.06}, "Sn": {"Vzz_1e21_V_per_m2": 6.09, "asymmetry": 0.14}}}, "structure": {"cell": {"a": 4.351, "b": 13.267, "c": 7.541}, "sites": [["Ba", "4c", 0, 0.056, 0.25], ["Cu", "4c", 0, 0.7839, 0.25], ["Sn", "8f", 0, 0.3349, 0.0529]], "relaxed_in": "r²SCAN", "starting_structure": "a calculated one from the Alexandria database"}, "ground_state": {"method": "r²SCAN", "program": "dft", "energy_above_hull_meV_per_atom": 87, "magnetic_order": "none"}, "notes_on_the_results": {"notes": ["By Löwdin's projections, Cu's d orbitals hold 9.73 electrons, and dxy + dx²−y² − (dxz + dyz)/2 − dz² is +0.03, with z along the axis of Vzz. These counts move charge from anions to cations, so they compare only between sites with like neighbours, and to about 0.03 electron. A positive imbalance makes Vzz more positive, but uneven p orbitals, which aren't counted, often outweigh it.", "At Ba and Sn, a coarser mesh of k-points may change the gradient by up to a quarter, or by 0.04 × 10²¹ V/m² where it is small.", "The remaining notes are on the crystal's structure and ground state.", "Another structure of this formula, one from the Materials Project in space group Cmcm too but with its atoms arranged differently, lies 62 meV per atom below the crystal."]}, "run_times": {"this_property": ["r²SCAN single point with electric field gradients, 2 runs (8 atoms): 19 s (900 k-points) and 51 s (1,920 k-points) on 16 vCPUs (Intel Xeon).", "r²SCAN single point (8 atoms, 432 k-points): 59 s on 4 vCPUs (Intel Xeon).", "Together these used 23 vCPU-minutes."]}}